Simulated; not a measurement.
{"formula": "HgCd3Te4", "space_group": "I-42m", "property": "point defect", "of": {"defect": "In on Cd's site", "site": ["Cd", "2b", 0, 0, 0.5]}, "method": {"name": "HSE06 supercell at one k-point, with the atoms held where r²SCAN+rVV10 left them after a search in PBEsol, and corrected for its size", "program": "VASP 6.6.1, with our DFT code for the band gap and the permittivities, and pydefect 0.10.1 for the correction", "known_error": "Twenty donors' levels were 0.13 eV from measured ones on average, but the eight deeper than 0.1 eV were 0.3 off and the worst 1.2."}, "notes": ["Charges from +1 to −1 were calculated, in a supercell of 48 atoms whose images lie 12.2 Å apart. There, at one mean-value k-point, away from Γ, VASP relaxed nine defect structures with PBEsol, and then, with r²SCAN+rVV10, the best at each charge that the defect held. A relaxation stops, often at its first step in the second functional, once it is predicted to gain under 4 meV more in the first or 8 meV in the second, and that gain is counted. One that runs out of steps may have up to 50 meV left. The size correction (after Kumagai and Oba) uses a static permittivity of 12.9. Of two sites it is on the one that is lowest at a charge of +1, by 0.00 eV in PBEsol. Its other charges were started only there, and on another site its levels may differ.", "Only the nearest neighbours are listed, so longer bonds may be left out.", "A shallow level's depth isn't the hybrid's own, since the model takes its mass and permittivity from the study in r²SCAN.", "The remaining notes are on the crystal's structure and ground state.", "Without spin–orbit coupling, a narrow gap in r²SCAN+rVV10 of a compound of Sb, Te, Hg or Tl can be too wide as well as too narrow.", "With spin–orbit coupling a gap in r²SCAN+rVV10 is usually too narrow, so it needn't be nearer the real one than the gap without."], "caution": "Some of these results are doubtful; see the notes after them.", "values": {"host_band_gap_eV": 1.15, "stable_charges": [1, 0], "transition_levels": [{"charges": "+1/0", "above_valence_band_eV": 1.15, "below_conduction_band_eV": 0.0, "kind": "shallow donor"}]}, "structure": {"cell": {"a": 6.518, "c": 13.042}, "sites": [["Hg", "2a", 0, 0, 0], ["Cd", "2b", 0, 0, 0.5], ["Cd", "4d", 0, 0.5, 0.25], ["Te", "8i", 0.2494, 0.2494, 0.3747]], "relaxed_in": "r²SCAN+rVV10", "starting_structure": "a calculated one from the Alexandria database"}, "ground_state": {"method": "r²SCAN+rVV10", "program": "our DFT code", "energy_above_hull_meV_per_atom": 3, "magnetic_order": "none"}, "notes_on_the_results": {"notes": ["VASP then ran HSE06 on two of the defect's structures and on the perfect cell, with the atoms held. Those are the states that were stable in r²SCAN or might become so, and the hybrid hasn't tested any other charge. The valence-band top is the perfect cell's highest level, moved by r²SCAN's step from its k-point to the true top, and the gap of 1.1 eV is HSE06's by our DFT code. These values leave out spin–orbit coupling, which narrows the ground state's gap by 0.25 eV.", "As the Fermi level rises through the gap, the defect's charge goes from +1 to 0. (+1/0) is shallow: no deeper state of its electron was found, and a hydrogen-like model with a calculated band mass of 0.086 free-electron masses binds it by under 0.01 eV. No negative state was found to be stable in the gap.", "Counting from the valence-band top, the study from r²SCAN+rVV10's energies, in the same gap, has (+1/0) shallow, under 0.01 eV from the conduction-band bottom by a hydrogen-like model.", "At a charge of +1, it has 4 Te at 2.83 Å, where Cd had 4 Te at 2.82 Å.", "Another form of this crystal is 1 meV per atom lower, so this one may be unstable to a distortion that this supercell can't hold."]}, "run_times": {"this_property": ["Our DFT code, r²SCAN single point, 2 runs (8 atoms): 5 s (32 k-points) and 15 s (147 k-points) on 4 vCPUs (Intel Xeon 6975P-C).", "Our DFT code, r²SCAN single point with band energies, 3 runs (8 atoms, 75 k-points): from 7 s (bands at 4 k-points) to 22 s (bands at 61 k-points) on 4 vCPUs (AMD EPYC), summing to 49 s.", "Our DFT code, HSE06 single point (8 atoms, 75 k-points): 80 s on 16 vCPUs (Intel Xeon).", "Our DFT code, r²SCAN DFPT Γ-point phonons, permittivity and Born charges with their ground state (8 atoms, 147 k-points, further k-points of its own for the field's response): 69 s on 16 vCPUs (AMD EPYC).", "pydefect, finite-size charge corrections, 13 runs: 2 to 3 s each on 4 vCPUs, summing to 28 s.", "Its runs, timed or not, include those on the perfect crystal, and the semilocal search for the defect's structures."]}}